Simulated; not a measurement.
{"formula": "KCo(HCO2)3", "space_group": "P6_322", "property": "lattice thermal conductivity", "of": {"temperature_K": 300}, "method": {"name": "the phonons' Boltzmann equation by relaxation times, with three-phonon and isotope scattering but none by spins, and wave-like tunnelling between branches, on forces from r²SCAN+U", "program": "The DFT code and phono3py 4.13, with our own scripts for the force constants", "known_error": "In our tests near 300 K, some in PBEsol, crystals that were too anharmonic for this method or had imaginary modes came out at 0.3 to 4 times the measured value."}, "notes": ["The forces are those of the antiferromagnetic state that was calculated, at 0 K. Heat that the spins carry is left out, and so is their scattering of phonons. That scattering would lower the lattice's part, above all where the spins are disordered. In our test at 300 K, MnF₂, MnO and MnTe, and NiO and Fe₂O₃ with a U, came out at 0.7 to 1.4 times their measured conductivities, but Cr₂O₃ at 3.4 times.", "Hydrogen's zero-point motion is large, and its effect on the force constants is left out.", "The remaining notes are on the crystal's structure and ground state.", "In our tests on oxides, the gap in r²SCAN with a U missed measured ones by 0.5 eV on average, and was about as often too wide as too narrow.", "r²SCAN+U can choose the wrong magnetic order, or give one to a crystal that really has none."], "caution": "Some of these results are doubtful; see the notes after them.", "values": {"conductivity_W_per_m_K": null}, "structure": {"cell": {"a": 7.049, "c": 8.442}, "sites": [["K", "2b", 0, 0, 0.25], ["Co", "2c", "1/3", "2/3", 0.25], ["H", "6g", 0.5946, 0, 0], ["C", "6g", 0.4389, 0, 0], ["O", "12i", 0.0993, 0.4049, 0.1105]], "relaxed_in": "r²SCAN+U (U = 2.3 eV on Co)", "starting_structure": "a measured one from the Crystallography Open Database"}, "ground_state": {"method": "r²SCAN+U", "program": "dft", "energy_above_hull_meV_per_atom": 120, "magnetic_order": "antiferromagnetic"}, "notes_on_the_results": {"notes": ["The conductivity isn't settled, since the fitted force constants give imaginary phonons, among them one of 26i cm⁻¹ at M (in the Brillouin zone of P6_322), with 39% of its kinetic energy on C, 27% on O, 16% on H and 16% on K, so the crystal may be unstable at 0 K in this method, though the error from the fit or the k-points can be as large in a soft mode.", "With the imaginary modes simply left out, phono3py gives 1.2 W/(m K) at 300 K, as a mean over directions, with principal values from 0.98 to 1.3. That is by relaxation times and tunnelling, and without four-phonon scattering. It may be far off, and counts as no value. In our test in DFT, five real crystals with modes of up to 110i cm⁻¹ came out at 0.3 to 1.9 times their measured conductivities.", "Its harmonic spectrum, by frozen waves, leaves it unsettled whether any mode is imaginary. The lowest came out at 8i cm⁻¹ at M.", "The remaining notes are on the crystal's structure and ground state.", "The lowest calculated mixture of competing phases rests on the fitted energy of Co, with which that metal's compounds are usually off by 0.1 eV for each of its atoms, and seldom by over 0.3. Alloys and other metal-rich compounds of Co are left out in r²SCAN+U, and one of them might lower the mixture."]}, "run_times": {"this_property": ["Drawing of randomly displaced supercells: 2 s on 4 vCPUs (AMD EPYC).", "r²SCAN+U single point, 54 runs (spin-polarised): from 15 s (84 atoms, 2 k-points) to 7.2 min (140 atoms, 6 k-points) on 16 vCPUs, summing to 74 min.", "PBEsol+U single point, 2 runs (28 atoms, 48 k-points, spin-polarised): 19 to 22 s each on 4 vCPUs (AMD EPYC).", "PBEsol+U single point (28 atoms, 135 k-points, spin-polarised): 19 s on 16 vCPUs (AMD EPYC).", "PBEsol+U search for the lowest filling of the orbitals (28 atoms, 2×2×2 k-mesh, spin-polarised, light settings): 30 s on 4 vCPUs (AMD EPYC).", "PBEsol+U relaxation (28 atoms, 48 k-points, spin-polarised, 6 steps): 17 s on 16 vCPUs (AMD EPYC).", "PBEsol+U single point with band energies, 3 runs (28 atoms, 135 k-points, spin-polarised): from 17 s (bands at 6 k-points) to 33 s (bands at 40 k-points) on 16 vCPUs (AMD EPYC), summing to 79 s.", "PBEsol+U DFPT permittivity and Born charges with their ground state (28 atoms, 48 k-points, spin-polarised): 3.4 min on 16 vCPUs (AMD EPYC).", "phono3py, harmonic phonons, after a fit of force constants to given forces (28 atoms, 245 q-points): 2.2 min on 16 vCPUs (AMD EPYC).", "phono3py, phonon Boltzmann transport by relaxation times with three-phonon scattering, after a fit of force constants to given forces (28 atoms, 245 q-points): 2.1 min on 16 vCPUs (AMD EPYC).", "Together these used 22 vCPU-hours."]}}